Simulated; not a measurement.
{"series": "the dangling bonds of one stack, in a stack of GeO₂ on Ge(110)", "what_changes": "its site", "about": "These values are gathered from the members' own records, and the series may have further members that aren't given here. A pair of members is compared in the methods that have both. The methods disagree on it if two put it in opposite orders, each by more than any stated margin, and it's otherwise too close to tell if one is within that margin. Signs are counted likewise. A percentage is null where the mean size is within the margin. Agreement between methods doesn't show that they're right.", "quantities": [{"quantity": "the level +1/0, in eV over the valence edge of Ge", "methods_and_checks": ["Plane-wave PAW DFT, with waves that fade out about a cutoff of 510 eV and end at 561, the one k-point (¼, ¼, ¼) and 0.01 eV of Gaussian smearing. The meta-GGA r²SCAN and the screened hybrid HSE06 each relaxed all the atoms, at a fixed lattice. Each cell is a periodic stack of 200 to 350 atoms or so, and a charge's images are corrected for in a model of layered dielectrics. Each charge has the lowest form that a search found near that site with the charge kept at the defect. Where a level lies outside the stack's gap, one of its charges is only metastable, and may lie several eV over a form that gives its carrier to the bands. A layer's band edges are calculated apart, in the same functional on a k-mesh, and lined up by the potential at its inner atoms. They are the bulk material's, and lack a thin layer's confinement, though a monolayer's are those of the lone sheet. A crystal's have r²SCAN's shift from spin–orbit coupling, which nothing else has, and a glass's lie in the tails of its bands. Against 10 measured levels of dangling bonds at Si and SiC under SiO₂, HSE06 was 0.58 eV off on average (28% of the gap). That failed our check, as it did no better between like cases than predicting no change. On Si its +1/0 levels were on average 0.31 eV too low (28%), and its 0/−1 levels 0.13 eV too high (12%). On SiC those of a C adatom over a second-layer C, which may not be the measured centre, were 2.01 eV too high (62%). Against 46 measured levels of main-group defects in bulk crystals, placed in the middle of such stacks' channels, HSE06 gave a value for 43, and was 0.13 eV off on average (7% of the gap). That missed our marks, but beat predicting no change between like cases. Against 24 measured levels of transition metals placed likewise, HSE06 was 0.18 eV off on average (13% of the gap). That passed our check. Against 9 measured levels in insulators, which are less surely assigned, HSE06 gave a value for 7, and was 0.54 eV off on average (8% of the insulator's calculated gap), mostly too low. That missed our marks, but beat predicting no change between like cases. Against 36 measured valence offsets at insulators, HSE06 was 0.73 eV off on average (36% of their size), mostly too low. That missed our marks, but beat predicting no change between like cases. HSE06's isotropic hyperfine couplings were a median of 22% from 9 measured ones. That missed our marks, but beat predicting no change between like cases."], "members": [{"member": "a dangling bond on Ge, backed by three Ge, 0.7 Å into the Ge from interface 2, Ge(110) under GeO₂ (at H98)", "HSE06": -0.23, "HISS": -0.15, "TASK": -0.46, "r²SCAN": -0.39}, {"member": "a dangling bond on Ge, backed by three Ge, 0.9 Å into the Ge from interface 1, Ge(110) under GeO₂ (at H97)", "HSE06": -0.23, "HISS": -0.15, "TASK": -0.51, "r²SCAN": -0.4}, {"member": "a dangling bond on Ge, backed by three O, 2.0 Å into the amorphous GeO₂ from interface 2, Ge(110) under GeO₂ (at H100)", "HSE06": -0.03, "HISS": 0.01, "TASK": -0.35, "r²SCAN": -0.31}, {"member": "a dangling bond on O, backed by one Ge, 1.6 Å into the amorphous GeO₂ from interface 1, Ge(110) under GeO₂ (at H102)", "note": "In HSE06's charge +1 and 0 every held start rebonded, so that the defect left the site at which it was made, or spread into the glass. A level to a charge that stayed includes that rearrangement, which needn't be undone when the carrier returns. In r²SCAN charge +1 lies 0.54 eV lower, by its relaxation alone, once the defect has moved to a site nearby, which isn't counted here. In r²SCAN charge −1 lies 0.54 eV lower, by its relaxation alone, once the defect has moved to a site nearby, which isn't counted here. In charge +1 the atoms ended in different forms in HSE06 and r²SCAN, so part of their difference is one of structure. In HSE06's charge 0 the defect's rebonding has left Ge83 short of a bond, about 5 Å away and 2.9 Å into the Ge from interface 1, Ge(110) under GeO₂. In charge 0 an unpaired electron is centred there. A carrier on such an atom counts as staying at the defect, but the place given and the model of the images don't follow it there. ", "HSE06": -0.65, "HISS": -0.82, "TASK": -1.3, "r²SCAN": -0.96}], "agreement": {"margin": 0.05, "HISS against HSE06": {"on_each_member's_sign": {"agree": 3, "disagree": 0, "too_close_to_tell": 1}, "on_each_pair's_order": {"agree": 5, "disagree": 0, "too_close_to_tell": 1}, "mean_difference": 0.0075, "mean_absolute_difference_as_percent_of_the_mean_size": 32.5, "mean_absolute_difference_in_changes_between_members_as_percent_of_their_mean_size": 42.5}, "TASK against HSE06": {"on_each_member's_sign": {"agree": 3, "disagree": 0, "too_close_to_tell": 1}, "on_each_pair's_order": {"agree": 5, "disagree": 0, "too_close_to_tell": 1}, "mean_difference": -0.37, "mean_absolute_difference_as_percent_of_the_mean_size": 129.8, "mean_absolute_difference_in_changes_between_members_as_percent_of_their_mean_size": 69.9}, "r²SCAN against HSE06": {"on_each_member's_sign": {"agree": 3, "disagree": 0, "too_close_to_tell": 1}, "on_each_pair's_order": {"agree": 5, "disagree": 0, "too_close_to_tell": 1}, "mean_difference": -0.23, "mean_absolute_difference_as_percent_of_the_mean_size": 80.7, "mean_absolute_difference_in_changes_between_members_as_percent_of_their_mean_size": 30.1}}}, {"quantity": "the level 0/−1, in eV over the valence edge of Ge", "methods_and_checks": ["Plane-wave PAW DFT, with waves that fade out about a cutoff of 510 eV and end at 561, the one k-point (¼, ¼, ¼) and 0.01 eV of Gaussian smearing. The meta-GGA r²SCAN and the screened hybrid HSE06 each relaxed all the atoms, at a fixed lattice. Each cell is a periodic stack of 200 to 350 atoms or so, and a charge's images are corrected for in a model of layered dielectrics. Each charge has the lowest form that a search found near that site with the charge kept at the defect. Where a level lies outside the stack's gap, one of its charges is only metastable, and may lie several eV over a form that gives its carrier to the bands. A layer's band edges are calculated apart, in the same functional on a k-mesh, and lined up by the potential at its inner atoms. They are the bulk material's, and lack a thin layer's confinement, though a monolayer's are those of the lone sheet. A crystal's have r²SCAN's shift from spin–orbit coupling, which nothing else has, and a glass's lie in the tails of its bands. Against 10 measured levels of dangling bonds at Si and SiC under SiO₂, HSE06 was 0.58 eV off on average (28% of the gap). That failed our check, as it did no better between like cases than predicting no change. On Si its +1/0 levels were on average 0.31 eV too low (28%), and its 0/−1 levels 0.13 eV too high (12%). On SiC those of a C adatom over a second-layer C, which may not be the measured centre, were 2.01 eV too high (62%). Against 46 measured levels of main-group defects in bulk crystals, placed in the middle of such stacks' channels, HSE06 gave a value for 43, and was 0.13 eV off on average (7% of the gap). That missed our marks, but beat predicting no change between like cases. Against 24 measured levels of transition metals placed likewise, HSE06 was 0.18 eV off on average (13% of the gap). That passed our check. Against 9 measured levels in insulators, which are less surely assigned, HSE06 gave a value for 7, and was 0.54 eV off on average (8% of the insulator's calculated gap), mostly too low. That missed our marks, but beat predicting no change between like cases. Against 36 measured valence offsets at insulators, HSE06 was 0.73 eV off on average (36% of their size), mostly too low. That missed our marks, but beat predicting no change between like cases. HSE06's isotropic hyperfine couplings were a median of 22% from 9 measured ones. That missed our marks, but beat predicting no change between like cases."], "members": [{"member": "a dangling bond on Ge, backed by three Ge, 0.7 Å into the Ge from interface 2, Ge(110) under GeO₂ (at H98)", "HSE06": 0.15, "HISS": 0.41, "TASK": 0.07, "r²SCAN": -0.04}, {"member": "a dangling bond on Ge, backed by three Ge, 0.9 Å into the Ge from interface 1, Ge(110) under GeO₂ (at H97)", "HSE06": 0.11, "HISS": 0.39, "TASK": -0.05, "r²SCAN": -0.1}, {"member": "a dangling bond on Ge, backed by three O, 2.0 Å into the amorphous GeO₂ from interface 2, Ge(110) under GeO₂ (at H100)", "HSE06": 0.58, "HISS": 0.83, "TASK": 0.55, "r²SCAN": 0.32}, {"member": "a dangling bond on O, backed by one Ge, 1.6 Å into the amorphous GeO₂ from interface 1, Ge(110) under GeO₂ (at H102)", "note": "In HSE06's charge +1 and 0 every held start rebonded, so that the defect left the site at which it was made, or spread into the glass. A level to a charge that stayed includes that rearrangement, which needn't be undone when the carrier returns. In r²SCAN charge +1 lies 0.54 eV lower, by its relaxation alone, once the defect has moved to a site nearby, which isn't counted here. In r²SCAN charge −1 lies 0.54 eV lower, by its relaxation alone, once the defect has moved to a site nearby, which isn't counted here. In charge +1 the atoms ended in different forms in HSE06 and r²SCAN, so part of their difference is one of structure. In HSE06's charge 0 the defect's rebonding has left Ge83 short of a bond, about 5 Å away and 2.9 Å into the Ge from interface 1, Ge(110) under GeO₂. In charge 0 an unpaired electron is centred there. A carrier on such an atom counts as staying at the defect, but the place given and the model of the images don't follow it there. ", "HSE06": 0.54, "HISS": 0.9, "TASK": 0.54, "r²SCAN": 0.29}], "agreement": {"margin": 0.05, "HISS against HSE06": {"on_each_member's_sign": {"agree": 4, "disagree": 0}, "on_each_pair's_order": {"agree": 4, "disagree": 0, "too_close_to_tell": 2}, "mean_difference": 0.287, "mean_absolute_difference_as_percent_of_the_mean_size": 83.3, "mean_absolute_difference_in_changes_between_members_as_percent_of_their_mean_size": 19.4}, "TASK against HSE06": {"on_each_member's_sign": {"agree": 3, "disagree": 0, "too_close_to_tell": 1}, "on_each_pair's_order": {"agree": 4, "disagree": 0, "too_close_to_tell": 2}, "mean_difference": -0.0675, "mean_absolute_difference_as_percent_of_the_mean_size": 19.6, "mean_absolute_difference_in_changes_between_members_as_percent_of_their_mean_size": 29.4}, "r²SCAN against HSE06": {"on_each_member's_sign": {"agree": 2, "disagree": 1, "too_close_to_tell": 1}, "on_each_pair's_order": {"agree": 4, "disagree": 0, "too_close_to_tell": 2}, "mean_difference": -0.228, "mean_absolute_difference_as_percent_of_the_mean_size": 65.9, "mean_absolute_difference_in_changes_between_members_as_percent_of_their_mean_size": 13.9}}}, {"quantity": "the formation energy of charge +1, in eV, from the site with its H, with atoms exchanged with their elements and the Fermi level at the valence edge of Ge", "methods_and_checks": ["Plane-wave PAW DFT, with waves that fade out about a cutoff of 510 eV and end at 561, the one k-point (¼, ¼, ¼) and 0.01 eV of Gaussian smearing. The meta-GGA r²SCAN and the screened hybrid HSE06 each relaxed all the atoms, at a fixed lattice. Each cell is a periodic stack of 200 to 350 atoms or so, and a charge's images are corrected for in a model of layered dielectrics. Each charge has the lowest form that a search found near that site with the charge kept at the defect. Where a level lies outside the stack's gap, one of its charges is only metastable, and may lie several eV over a form that gives its carrier to the bands. A layer's band edges are calculated apart, in the same functional on a k-mesh, and lined up by the potential at its inner atoms. They are the bulk material's, and lack a thin layer's confinement, though a monolayer's are those of the lone sheet. A crystal's have r²SCAN's shift from spin–orbit coupling, which nothing else has, and a glass's lie in the tails of its bands. Against 10 measured levels of dangling bonds at Si and SiC under SiO₂, HSE06 was 0.58 eV off on average (28% of the gap). That failed our check, as it did no better between like cases than predicting no change. On Si its +1/0 levels were on average 0.31 eV too low (28%), and its 0/−1 levels 0.13 eV too high (12%). On SiC those of a C adatom over a second-layer C, which may not be the measured centre, were 2.01 eV too high (62%). Against 46 measured levels of main-group defects in bulk crystals, placed in the middle of such stacks' channels, HSE06 gave a value for 43, and was 0.13 eV off on average (7% of the gap). That missed our marks, but beat predicting no change between like cases. Against 24 measured levels of transition metals placed likewise, HSE06 was 0.18 eV off on average (13% of the gap). That passed our check. Against 9 measured levels in insulators, which are less surely assigned, HSE06 gave a value for 7, and was 0.54 eV off on average (8% of the insulator's calculated gap), mostly too low. That missed our marks, but beat predicting no change between like cases. Against 36 measured valence offsets at insulators, HSE06 was 0.73 eV off on average (36% of their size), mostly too low. That missed our marks, but beat predicting no change between like cases. HSE06's isotropic hyperfine couplings were a median of 22% from 9 measured ones. That missed our marks, but beat predicting no change between like cases."], "members": [{"member": "a dangling bond on Ge, backed by three Ge, 0.7 Å into the Ge from interface 2, Ge(110) under GeO₂ (at H98)", "HSE06": 1.0, "HISS": 1.04, "r²SCAN": 1.1}, {"member": "a dangling bond on Ge, backed by three Ge, 0.9 Å into the Ge from interface 1, Ge(110) under GeO₂ (at H97)", "HSE06": 1.06, "HISS": 1.07, "r²SCAN": 1.19}, {"member": "a dangling bond on Ge, backed by three O, 2.0 Å into the amorphous GeO₂ from interface 2, Ge(110) under GeO₂ (at H100)", "HSE06": 1.19, "HISS": 1.33, "r²SCAN": 1.38}, {"member": "a dangling bond on O, backed by one Ge, 1.6 Å into the amorphous GeO₂ from interface 1, Ge(110) under GeO₂ (at H102)", "note": "In HSE06's charge +1 and 0 every held start rebonded, so that the defect left the site at which it was made, or spread into the glass. A level to a charge that stayed includes that rearrangement, which needn't be undone when the carrier returns. In r²SCAN charge +1 lies 0.54 eV lower, by its relaxation alone, once the defect has moved to a site nearby, which isn't counted here. In r²SCAN charge −1 lies 0.54 eV lower, by its relaxation alone, once the defect has moved to a site nearby, which isn't counted here. In charge +1 the atoms ended in different forms in HSE06 and r²SCAN, so part of their difference is one of structure. In HSE06's charge 0 the defect's rebonding has left Ge83 short of a bond, about 5 Å away and 2.9 Å into the Ge from interface 1, Ge(110) under GeO₂. In charge 0 an unpaired electron is centred there. A carrier on such an atom counts as staying at the defect, but the place given and the model of the images don't follow it there. ", "HSE06": 2.16, "HISS": 2.41, "r²SCAN": 2.31}], "agreement": {"margin": 0.05, "all methods": {"on_each_member's_sign": {"agree": 4, "disagree": 0}, "on_each_pair's_order": {"agree": 5, "disagree": 0, "too_close_to_tell": 1}}, "HISS against HSE06": {"on_each_member's_sign": {"agree": 4, "disagree": 0}, "on_each_pair's_order": {"agree": 5, "disagree": 0, "too_close_to_tell": 1}, "mean_difference": 0.11, "mean_absolute_difference_as_percent_of_the_mean_size": 8.1, "mean_absolute_difference_in_changes_between_members_as_percent_of_their_mean_size": 22.7}, "r²SCAN against HSE06": {"on_each_member's_sign": {"agree": 4, "disagree": 0}, "on_each_pair's_order": {"agree": 6, "disagree": 0}, "mean_difference": 0.142, "mean_absolute_difference_as_percent_of_the_mean_size": 10.5, "mean_absolute_difference_in_changes_between_members_as_percent_of_their_mean_size": 8.0}}}, {"quantity": "the formation energy of charge 0, in eV, from the site with its H, with atoms exchanged with their elements", "methods_and_checks": ["Plane-wave PAW DFT, with waves that fade out about a cutoff of 510 eV and end at 561, the one k-point (¼, ¼, ¼) and 0.01 eV of Gaussian smearing. The meta-GGA r²SCAN and the screened hybrid HSE06 each relaxed all the atoms, at a fixed lattice. Each cell is a periodic stack of 200 to 350 atoms or so, and a charge's images are corrected for in a model of layered dielectrics. Each charge has the lowest form that a search found near that site with the charge kept at the defect. Where a level lies outside the stack's gap, one of its charges is only metastable, and may lie several eV over a form that gives its carrier to the bands. A layer's band edges are calculated apart, in the same functional on a k-mesh, and lined up by the potential at its inner atoms. They are the bulk material's, and lack a thin layer's confinement, though a monolayer's are those of the lone sheet. A crystal's have r²SCAN's shift from spin–orbit coupling, which nothing else has, and a glass's lie in the tails of its bands. Against 10 measured levels of dangling bonds at Si and SiC under SiO₂, HSE06 was 0.58 eV off on average (28% of the gap). That failed our check, as it did no better between like cases than predicting no change. On Si its +1/0 levels were on average 0.31 eV too low (28%), and its 0/−1 levels 0.13 eV too high (12%). On SiC those of a C adatom over a second-layer C, which may not be the measured centre, were 2.01 eV too high (62%). Against 46 measured levels of main-group defects in bulk crystals, placed in the middle of such stacks' channels, HSE06 gave a value for 43, and was 0.13 eV off on average (7% of the gap). That missed our marks, but beat predicting no change between like cases. Against 24 measured levels of transition metals placed likewise, HSE06 was 0.18 eV off on average (13% of the gap). That passed our check. Against 9 measured levels in insulators, which are less surely assigned, HSE06 gave a value for 7, and was 0.54 eV off on average (8% of the insulator's calculated gap), mostly too low. That missed our marks, but beat predicting no change between like cases. Against 36 measured valence offsets at insulators, HSE06 was 0.73 eV off on average (36% of their size), mostly too low. That missed our marks, but beat predicting no change between like cases. HSE06's isotropic hyperfine couplings were a median of 22% from 9 measured ones. That missed our marks, but beat predicting no change between like cases."], "members": [{"member": "a dangling bond on Ge, backed by three Ge, 0.7 Å into the Ge from interface 2, Ge(110) under GeO₂ (at H98)", "HSE06": 0.77, "HISS": 0.89, "r²SCAN": 0.71}, {"member": "a dangling bond on Ge, backed by three Ge, 0.9 Å into the Ge from interface 1, Ge(110) under GeO₂ (at H97)", "HSE06": 0.83, "HISS": 0.93, "r²SCAN": 0.79}, {"member": "a dangling bond on Ge, backed by three O, 2.0 Å into the amorphous GeO₂ from interface 2, Ge(110) under GeO₂ (at H100)", "HSE06": 1.16, "HISS": 1.33, "r²SCAN": 1.07}, {"member": "a dangling bond on O, backed by one Ge, 1.6 Å into the amorphous GeO₂ from interface 1, Ge(110) under GeO₂ (at H102)", "note": "In HSE06's charge +1 and 0 every held start rebonded, so that the defect left the site at which it was made, or spread into the glass. A level to a charge that stayed includes that rearrangement, which needn't be undone when the carrier returns. In r²SCAN charge +1 lies 0.54 eV lower, by its relaxation alone, once the defect has moved to a site nearby, which isn't counted here. In r²SCAN charge −1 lies 0.54 eV lower, by its relaxation alone, once the defect has moved to a site nearby, which isn't counted here. In charge +1 the atoms ended in different forms in HSE06 and r²SCAN, so part of their difference is one of structure. In HSE06's charge 0 the defect's rebonding has left Ge83 short of a bond, about 5 Å away and 2.9 Å into the Ge from interface 1, Ge(110) under GeO₂. In charge 0 an unpaired electron is centred there. A carrier on such an atom counts as staying at the defect, but the place given and the model of the images don't follow it there. ", "HSE06": 1.51, "HISS": 1.59, "r²SCAN": 1.34}], "agreement": {"margin": 0.05, "all methods": {"on_each_member's_sign": {"agree": 4, "disagree": 0}, "on_each_pair's_order": {"agree": 5, "disagree": 0, "too_close_to_tell": 1}}, "HISS against HSE06": {"on_each_member's_sign": {"agree": 4, "disagree": 0}, "on_each_pair's_order": {"agree": 5, "disagree": 0, "too_close_to_tell": 1}, "mean_difference": 0.118, "mean_absolute_difference_as_percent_of_the_mean_size": 11.0, "mean_absolute_difference_in_changes_between_members_as_percent_of_their_mean_size": 11.4}, "r²SCAN against HSE06": {"on_each_member's_sign": {"agree": 4, "disagree": 0}, "on_each_pair's_order": {"agree": 6, "disagree": 0}, "mean_difference": -0.09, "mean_absolute_difference_as_percent_of_the_mean_size": 8.4, "mean_absolute_difference_in_changes_between_members_as_percent_of_their_mean_size": 16.5}}}, {"quantity": "the formation energy of charge −1, in eV, from the site with its H, with atoms exchanged with their elements and the Fermi level at the valence edge of Ge", "methods_and_checks": ["Plane-wave PAW DFT, with waves that fade out about a cutoff of 510 eV and end at 561, the one k-point (¼, ¼, ¼) and 0.01 eV of Gaussian smearing. The meta-GGA r²SCAN and the screened hybrid HSE06 each relaxed all the atoms, at a fixed lattice. Each cell is a periodic stack of 200 to 350 atoms or so, and a charge's images are corrected for in a model of layered dielectrics. Each charge has the lowest form that a search found near that site with the charge kept at the defect. Where a level lies outside the stack's gap, one of its charges is only metastable, and may lie several eV over a form that gives its carrier to the bands. A layer's band edges are calculated apart, in the same functional on a k-mesh, and lined up by the potential at its inner atoms. They are the bulk material's, and lack a thin layer's confinement, though a monolayer's are those of the lone sheet. A crystal's have r²SCAN's shift from spin–orbit coupling, which nothing else has, and a glass's lie in the tails of its bands. Against 10 measured levels of dangling bonds at Si and SiC under SiO₂, HSE06 was 0.58 eV off on average (28% of the gap). That failed our check, as it did no better between like cases than predicting no change. On Si its +1/0 levels were on average 0.31 eV too low (28%), and its 0/−1 levels 0.13 eV too high (12%). On SiC those of a C adatom over a second-layer C, which may not be the measured centre, were 2.01 eV too high (62%). Against 46 measured levels of main-group defects in bulk crystals, placed in the middle of such stacks' channels, HSE06 gave a value for 43, and was 0.13 eV off on average (7% of the gap). That missed our marks, but beat predicting no change between like cases. Against 24 measured levels of transition metals placed likewise, HSE06 was 0.18 eV off on average (13% of the gap). That passed our check. Against 9 measured levels in insulators, which are less surely assigned, HSE06 gave a value for 7, and was 0.54 eV off on average (8% of the insulator's calculated gap), mostly too low. That missed our marks, but beat predicting no change between like cases. Against 36 measured valence offsets at insulators, HSE06 was 0.73 eV off on average (36% of their size), mostly too low. That missed our marks, but beat predicting no change between like cases. HSE06's isotropic hyperfine couplings were a median of 22% from 9 measured ones. That missed our marks, but beat predicting no change between like cases."], "members": [{"member": "a dangling bond on Ge, backed by three Ge, 0.7 Å into the Ge from interface 2, Ge(110) under GeO₂ (at H98)", "HSE06": 0.91, "HISS": 1.3, "r²SCAN": 0.67}, {"member": "a dangling bond on Ge, backed by three Ge, 0.9 Å into the Ge from interface 1, Ge(110) under GeO₂ (at H97)", "HSE06": 0.94, "HISS": 1.32, "r²SCAN": 0.7}, {"member": "a dangling bond on Ge, backed by three O, 2.0 Å into the amorphous GeO₂ from interface 2, Ge(110) under GeO₂ (at H100)", "HSE06": 1.74, "HISS": 2.17, "r²SCAN": 1.39}, {"member": "a dangling bond on O, backed by one Ge, 1.6 Å into the amorphous GeO₂ from interface 1, Ge(110) under GeO₂ (at H102)", "note": "In HSE06's charge +1 and 0 every held start rebonded, so that the defect left the site at which it was made, or spread into the glass. A level to a charge that stayed includes that rearrangement, which needn't be undone when the carrier returns. In r²SCAN charge +1 lies 0.54 eV lower, by its relaxation alone, once the defect has moved to a site nearby, which isn't counted here. In r²SCAN charge −1 lies 0.54 eV lower, by its relaxation alone, once the defect has moved to a site nearby, which isn't counted here. In charge +1 the atoms ended in different forms in HSE06 and r²SCAN, so part of their difference is one of structure. In HSE06's charge 0 the defect's rebonding has left Ge83 short of a bond, about 5 Å away and 2.9 Å into the Ge from interface 1, Ge(110) under GeO₂. In charge 0 an unpaired electron is centred there. A carrier on such an atom counts as staying at the defect, but the place given and the model of the images don't follow it there. ", "HSE06": 2.05, "HISS": 2.49, "r²SCAN": 1.63}], "agreement": {"margin": 0.05, "all methods": {"on_each_member's_sign": {"agree": 4, "disagree": 0}, "on_each_pair's_order": {"agree": 5, "disagree": 0, "too_close_to_tell": 1}}, "HISS against HSE06": {"on_each_member's_sign": {"agree": 4, "disagree": 0}, "on_each_pair's_order": {"agree": 5, "disagree": 0, "too_close_to_tell": 1}, "mean_difference": 0.41, "mean_absolute_difference_as_percent_of_the_mean_size": 29.1, "mean_absolute_difference_in_changes_between_members_as_percent_of_their_mean_size": 5.2}, "r²SCAN against HSE06": {"on_each_member's_sign": {"agree": 4, "disagree": 0}, "on_each_pair's_order": {"agree": 5, "disagree": 0, "too_close_to_tell": 1}, "mean_difference": -0.312, "mean_absolute_difference_as_percent_of_the_mean_size": 22.2, "mean_absolute_difference_in_changes_between_members_as_percent_of_their_mean_size": 15.4}}}]}